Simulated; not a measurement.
{"formula": "Cd5(BO3)3F", "space_group": "Cm", "property": "orbital make-up of the electronic states", "method": {"name": "r²SCAN, with Löwdin's projections of the states", "program": "our DFT code", "known_error": "In our tests on 61 crystals, our DFT code and VASP agreed within 0.05 eV on a centre and 1 point on a share nine times in ten, but another choice of orbitals often changes a share by 10 to 60% of itself, and typically moves a centre by 0.1 eV, or by 0.3 for an early metal's d and 0.7 for a metal's p."}, "notes": ["Our DFT code projects the states on free atoms' orbitals, made orthogonal by Löwdin's method, and our own script averages over energy, so counts and shares are approximate.", "A shell's centre is the mean energy of the middle 80% of its filled states, over all its element's atoms, and its marks are the means around their 10% and 90% points. Its count includes its share of the bonds, so a formally empty shell has one too.", "What a shell has below the lowest energy that is counted, as in the 2s bands of N, O and F, is left out, so its count can be short.", "In our tests against measurement (in arXiv:1505.05245 and arXiv:2007.11150), r²SCAN put the d states of Zn and Cd 1.6 to 3.2 eV too high.", "Energies are from the valence-band top, and states are counted down to −12 eV, or −17 for Cd 4d. A shell may have gaps between its marks, so its centre is a mean and needn't be a level. Weight in a distant band can pull a mark far out, and the centre too.", "The shares of the highest filled and the lowest empty state are means over any states that are degenerate with them. Those within 0.3 eV can differ, since a flatter band nearby can outweigh that state.", "The remaining notes are on the crystal's structure and ground state.", "The gap of an oxide of Zn, Cd, In or tetravalent Sn in r²SCAN is often half the real one."], "caution": "Some of these results are doubtful; see the notes after them.", "values": {"filled_shells": {"Cd 4d": {"electrons_per_atom": 9.9, "centre_eV": -6.38, "lower_mark_eV": -7.1, "upper_mark_eV": -4.4}, "B 2p": {"electrons_per_atom": 1.0, "centre_eV": -4.44, "lower_mark_eV": -6.9, "upper_mark_eV": -2.5}, "O 2p": {"electrons_per_atom": 5.1, "centre_eV": -2.83, "lower_mark_eV": -6.5, "upper_mark_eV": -0.4}, "F 2p": {"electrons_per_atom": 5.8, "centre_eV": -3.86, "lower_mark_eV": -6.0, "upper_mark_eV": -2.5}}, "shares_within_0.3_eV_of_the_valence_band_top_percent": {"O 2p": 92, "Cd 4d": 6, "the rest": 2}, "shares_within_0.3_eV_of_the_conduction_band_bottom_percent": {"O 2p": 6, "the rest": 93}, "shares_of_the_highest_filled_state_percent": {"O 2p": 91, "Cd 4d": 6, "the rest": 2}, "shares_of_the_lowest_empty_state_percent": {"O 2p": 3, "the rest": 96}}, "structure": {"cell": {"a": 8.039, "b": 15.888, "c": 3.431, "beta": 99.59}, "sites": [["Cd", "2a", 0, 0, 0], ["Cd", "4b", 0.1076, 0.3813, 0.2874], ["Cd", "4b", 0.2296, 0.1765, 0.6274], ["B", "2a", 0.3512, 0, 0.6775], ["B", "4b", 0.4106, 0.3032, 0.0453], ["O", "2a", 0.1794, 0, 0.5796], ["O", "4b", 0.0497, 0.1448, 0.0613], ["O", "4b", 0.2552, 0.3263, 0.8391], ["O", "4b", 0.4215, 0.2273, 0.2394], ["O", "4b", 0.4373, 0.0753, 0.7259], ["F", "2a", 0.7947, 0, 0.395]], "relaxed_in": "r²SCAN", "starting_structure": "a measured one from the Crystallography Open Database"}, "ground_state": {"method": "r²SCAN", "program": "our DFT code", "energy_above_hull_meV_per_atom": 1, "magnetic_order": "none"}, "notes_on_the_results": {"notes": ["The rest of the states lies in shells that aren't named, such as most elements' outer s, or in no orbital, as between the atoms. At the conduction-band bottom it is so large that the named shells are a poor description. Most metals' empty p shells aren't projected on, so their neighbours' counts and shares take in part of that weight."]}, "run_times": {"this_property": ["Our DFT code, r²SCAN single point with density of states (18 atoms, 128 k-points, 1,024-point k-mesh for the density of states): 63 s on 16 vCPUs (AMD EPYC)."]}}